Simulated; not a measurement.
{"formula": "Pt6InSn", "space_group": "P4/mmm", "property": "electric field gradients and quadrupole couplings", "method": {"name": "r²SCAN", "program": "dft", "known_error": "These runs use's own PAW data, which differ from the ground state's."}, "notes": ["The gradients are for atoms at rest. Vzz is the tensor's principal value of largest size. A coupling is the size of eQVzz/h, for the isotope's tabulated quadrupole moment Q (Stone, IAEA, INDC(NDS)-0833, 2021). A site's number counts its element's sites in the structure's order.", "Spin–orbit coupling is left out, which can move the gradients at and beside Pt, In and Sn. In our tests it moved some heavy elements' by next to nothing, and Bi's in Bi₂Se₃ by over half."], "caution": "Some of these results are doubtful; see the notes after them.", "values": {"sites": {"Pt1": {"Vzz_1e21_V_per_m2": -9.41, "asymmetry": 0.0, "Vzz_axis": "along c"}, "Pt2": {"Vzz_1e21_V_per_m2": -15.8, "asymmetry": 0.0, "Vzz_axis": "along c"}, "Pt3": {"Vzz_1e21_V_per_m2": -12.5, "asymmetry": 0.02, "Vzz_axis": "at right angles to c"}, "In": {"Vzz_1e21_V_per_m2": 0.38, "asymmetry": 0.0, "isotope": "115In", "quadrupole_coupling_size_MHz": 7.01, "highest_NQR_line_MHz": 1.17}, "Sn": {"Vzz_1e21_V_per_m2": -0.26, "asymmetry": 0.0}}}, "structure": {"cell": {"a": 4.017, "c": 8.039}, "sites": [["Pt", "1a", 0, 0, 0], ["Pt", "1b", 0, 0, 0.5], ["Pt", "4i", 0, 0.5, 0.2505], ["In", "1c", 0.5, 0.5, 0], ["Sn", "1d", 0.5, 0.5, 0.5]], "relaxed_in": "r²SCAN", "starting_structure": "a calculated one from the Alexandria database"}, "ground_state": {"method": "r²SCAN", "program": "dft", "energy_above_hull_meV_per_atom": 0, "magnetic_order": "none"}, "notes_on_the_results": {"notes": ["By Löwdin's projections in the DFT code, Pt1's d orbitals hold 9.02 electrons, and dxy + dx²−y² − (dxz + dyz)/2 − dz² is +0.07, with z along the axis of Vzz; Pt2's d orbitals hold 9.04 electrons, and dxy + dx²−y² − (dxz + dyz)/2 − dz² is +0.03, with z along the axis of Vzz; Pt3's d orbitals hold 9.03 electrons, and dxy + dx²−y² − (dxz + dyz)/2 − dz² is +0.05, with z along the axis of Vzz. These counts move charge from anions to cations, so they compare only between sites with like neighbours, and to about 0.03 electron. A positive imbalance makes Vzz more positive, but uneven p orbitals, which aren't counted, often outweigh it.", "The gradient at Pt1, Pt2 and Pt3 is what is left of large parts that cancel.", "At In and Sn, a coarser mesh of k-points may change the gradient by up to a quarter, or by 0.04 × 10²¹ V/m² where it is small.", "We haven't compared a gradient at Pt1, Pt2 and Pt3 with measurement, so the known error doesn't cover it."]}, "run_times": {"this_property": ["r²SCAN single point with electric field gradients (8 atoms, 3,072 k-points): 80 s on 4 vCPUs (Intel Xeon).", "r²SCAN single point with electric field gradients on a coarser k-mesh as a check (8 atoms, 1,440 k-points): 26 s on 4 vCPUs (Intel Xeon).", "r²SCAN single point (8 atoms, 648 k-points): 19 s on 4 vCPUs (AMD EPYC).", "Together these used 8.3 vCPU-minutes."]}}